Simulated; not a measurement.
{"formula": "SrNiGe3", "space_group": "I4mm", "property": "dilute substitutional solute", "of": {"solute": "Ga"}, "method": {"name": "r²SCAN supercell, relaxed in a fixed cell and corrected for its strain", "program": "dft", "known_error": "In pure non-magnetic metals, plain r²SCAN missed 22 measured heats of solution by 0.13 eV on average and up to 0.5, 32 changes of volume by 0.6 Å³ and up to 3.8, with transition metals' the worst, and 18 bindings with a vacancy by 0.07 eV and up to 0.2, and all three heats at saturation were 0.3 to 0.7 eV too high; no compound was checked."}, "notes": ["One atom of Ga took the place of one of Ge or Ni or Sr in a supercell of 50 atoms that repeats every 9.8 Å, and the atoms were relaxed in the fixed cell. Each of four unlike sites was calculated.", "An element's sites are numbered in the order in which the structure lists them."], "structure": {"cell": {"a": 4.364, "c": 9.976}, "sites": [["Sr", "2a", 0, 0, 0], ["Ni", "2a", 0, 0, 0.3484], ["Ge", "2a", 0, 0, 0.586], ["Ge", "4b", 0, 0.5, 0.249]], "relaxed_in": "r²SCAN", "starting_structure": "a calculated one from the Open Quantum Materials Database"}, "values": {"replaces": "Ge", "site": ["Ge", "4b", 0, 0.5, 0.249], "heat_of_solution_from_its_element_eV": -0.21, "chemical_potential_of_the_replaced_atom_for_that_heat_from_its_element_eV": -0.12, "heat_of_solution_at_saturation_eV": 0.18, "change_of_volume_Å3_per_solute_atom": 0.2}, "ground_state": {"method": "r²SCAN", "program": "dft", "energy_above_hull_meV_per_atom": 0, "magnetic_order": "none"}, "notes_on_the_results": {"notes": ["Its heat of solution on Ge2 is −0.21 eV, counted from α-Ga (space group Cmce), so dissolving it gives off heat. That is for the growth of the host that favours the solute most, with a chemical potential, counted from the element at 0 K, of −0.12 eV for Ge, in equilibrium with solid SrNiGe₂ from the Materials Project. The heat would be −0.18 eV on Ge1, 0.38 eV on Ni and 1.68 eV on Sr, in the growth that favours each. So those differences needn't be site preferences. The Ga prefers the site of Ge2 to that of Ni by 0.72 eV where the host is grown poorest in Ge, the site of Ge2 to that of Ni by 0.47 eV where it is poorest in Ni, and the site of Ge2 to that of Ni by 0.54 eV where it is poorest in Sr. At saturation the heat on Ge2 is 0.18 eV, with chemical potentials, counted from the elements at 0 K, of −0.39 eV for Ga and −0.12 eV for Ge, in equilibrium with solid SrGe₂ from the Materials Project, solid Ni₂Ga₃ from the Materials Project and solid SrNiGe₂ from the Materials Project. The higher the heat at saturation, the less dissolves.", "With the Ga on Ge2, relaxing moves the nearest atoms: 2 Ni by 0.05 Å outwards; 2 Ge by 0.01 Å inwards. The Ga ends 0.05 Å off the site, and as nearest neighbours has 2 Ni at 2.42 Å and 2 Ge at 2.74 Å. By the cell's stress and the host's bulk modulus, each atom of Ga would hardly change the crystal's volume, by 0.2 Å³. This state has no moments, and no run started with one on the solute.", "On Ge1 the Ga would change the volume by +0.3 Å³, and has 1 Ni at 2.40 Å and 4 Ge at 2.73 Å. On Ni it would change the volume by +13.7 Å³, and has 5 Ge at 2.52 to 2.60 Å. On Sr it would change the volume by −3.8 Å³, ends 0.70 Å off the site, and has 6 Ge at 2.80 to 3.17 Å and 2 Ni at 2.89 to 2.92 Å.", "No site between the atoms was calculated. Each cell was relaxed again after the Ga had been pushed 0.3 Å off its place, so that no symmetry could hold it. That gained no more than 0.02 eV. A lower form may still have been missed. Zero-point motion and the entropy of vibrations are left out."]}, "run_times": {"this_property": ["Choice of a supercell: 3 s on 16 vCPUs (AMD EPYC).", "r²SCAN single point, 11 runs: from 16 s (5 atoms, 1,500 k-points) to 4.6 min (50 atoms, 150 k-points) on 16 vCPUs (AMD EPYC), summing to 24 min.", "r²SCAN relaxation in a fixed cell, 12 runs (50 atoms, 18 k-points): from 49 s (4 steps) to 77 s (5 steps) on 16 vCPUs (AMD EPYC), summing to 12 min.", "Together these used 9.6 vCPU-hours.", "Its runs, timed or not, include those on the perfect crystal, but not any shared ones behind its elements' energies and its competing phases."]}}